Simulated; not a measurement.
{"series": "O₂ molecules in amorphous In–Ga–Zn oxide (In:Ga:Zn = 2:1:1)", "what_changes": "the site", "about": "These values are gathered from the members' own records, and the series may have further members that aren't given here. A pair of members is compared in the methods that have both. The methods disagree on it if two put it in opposite orders, each by more than any stated margin, and it's otherwise too close to tell if one is within that margin. Signs are counted likewise. A percentage is null where the mean size is within the margin. Agreement between methods doesn't show that they're right.", "quantities": [{"quantity": "the barrier of the lowest hop found at charge 0 (O₂ moves to another place), in eV"}, {"quantity": "the level (0/−2) from the conduction edge, in eV", "methods_and_checks": ["Plane-wave PAW DFT in our DFT code, in periodic amorphous cells of about 72 metal atoms that a learned potential quenched and r²SCAN relaxed. r²SCAN found the structures, and the hybrids are single points there. DD-PBE0 has 1/ε∞ of exact exchange, and HISS is a double range-separated hybrid. Each site is an O that was chosen beside its cell's widest void. \"HSE06, relaxed\" is no single point, but has each structure converged again in HSE06. At each charge DFT relaxed starting structures about the site. Where a first round of those gave a form of the wanted sort, with an even number of electrons, a learned potential proposed more. The lowest form of that sort was taken, which needn't be the lowest in the cell. Where hops were searched, it then settled, step by step, into any lower minimum that it reaches with its charge kept, either over less than 0.2 eV or, if that minimum is no hop away, by a way no higher than its lowest hop. The film wasn't annealed about it. The two added O stay bonded: as a molecule at 0, a superoxide at −1 and a peroxide at −2. Unlike other even forms, the molecule was relaxed with spin, as a triplet, and has to keep at least 1.4 of its spin of 2 on its own atoms. Two separate added O may lie lower, and so may the charge −4, as two oxide ions. The first starts lay within about 3.5 Å of the chosen O, and were followed wherever they relaxed to. No dispersion correction was added, which would lower a molecule's energy in the film. Its turning and rattling are treated as harmonic vibrations, which is crude in a wide void. A formation energy has the Fermi level at the same method's conduction edge, counts O from ½O₂ at rest, and has Kumagai and Oba's correction for a charge's images. A level (q/q′) is the Fermi level at which those charges' lowest forms tie. Unless they say otherwise, levels are counted from the same method's conduction edge in the perfect cell, with its atoms at rest, so a positive one is in the band. The valence edge is that cell's highest filled level, and a level under it means that the holes would rather be in the band. Two charges' forms may lie at different places, and what is calculated from both then includes the energy of that move. A site that has no such form, as one that traps nothing, has no value. At 30 sites of ten such defects in three compositions, r²SCAN's search was repeated with up to twice the starts and other random shakes. Of their 55 forms, 51 kept their energy within 0.05 eV. The other four differed by 0.3 to 0.5 eV (20 to 35% of r²SCAN's mean gap), two each way, so a search can miss a lower form. In cells four times as large, relaxed again in r²SCAN at the lower cutoff and with no new search, 55 formation energies moved by 0.13 eV, and 39 levels by 0.12 (root mean squares; both about 9% of that gap). Those of charged added O, of two holes and of two trapped electrons moved by up to 0.5. At the same structures, 16 r²SCAN levels differed in VASP by 0.04 eV, and 47 formation energies by 0.08 (root mean squares; 3 and 6% of that gap). From each method's conduction edge, 27 two-electron levels of added O, and of N, F or Cl in an O's place, lay on average 0.60 eV higher in r²SCAN than in the RPA with G₀W₀'s edge, and 0.42 higher in HSE06 (20 and 14% of G₀W₀'s gap). DD-PBE0's and HISS's differed from the RPA's by 2 and 4% of it (root mean squares). No energy or level of this defect in an amorphous film was compared with a measurement, so those and their trends with composition are unchecked. We found no sound measured energy of a peroxide of In, Ga or Zn. In crystals, the enthalpies of making Li₂O₂, SrO₂ and BaO₂ from their metals' oxides and O₂ were compared with measured ones, at 298 K and with r²SCAN's harmonic modes. HSE06's were too high by 0.29 eV for each added O (a root mean square; 49% of their size), which misses our bar of 0.2 eV, DD-PBE0's by 49%, HISS's by 41% and r²SCAN's by 27%. HSE06's changes between metals were off by 17% of the measured changes, within our bar of 50%. HSE06's gap of amorphous InGaZnO₄ is 21% under measured ones, and DD-PBE0's and HISS's are 8 to 9% over."], "members": [{"member": "cell 1, site 86", "note": "Its charges' forms lie 7.1 Å apart.", "r²SCAN": -0.37, "HSE06": -0.37, "DD-PBE0": -0.73, "HISS": -0.68, "HSE06, relaxed": -0.42}, {"member": "cell 2, site 105", "note": "Its defect led to a lower form of the cell.", "r²SCAN": -0.44, "HSE06": -0.64, "DD-PBE0": -1.01, "HISS": -1.07, "HSE06, relaxed": -0.67}, {"member": "cell 3, site 142", "r²SCAN": -0.2, "HSE06": -0.41, "DD-PBE0": -0.79, "HISS": -0.88, "HSE06, relaxed": -0.46}, {"member": "cell 4, site 163", "r²SCAN": -0.39, "HSE06": -0.55, "DD-PBE0": -0.91, "HISS": -0.97, "HSE06, relaxed": -0.59}, {"member": "cell 5, site 138", "note": "One of its forms is shallow in r²SCAN.", "r²SCAN": 0.11, "HSE06": 0.05, "DD-PBE0": -0.31, "HISS": -0.29, "HSE06, relaxed": 0.02}, {"member": "cell 6, site 132", "note": "Its charges' forms lie 4.2 Å apart.", "r²SCAN": -0.67, "HSE06": -0.83, "DD-PBE0": -1.2, "HISS": -1.28, "HSE06, relaxed": -0.86}, {"member": "cell 7, site 144", "note": "Its charges' forms lie 2.8 Å apart.", "r²SCAN": -0.54, "HSE06": -0.7, "DD-PBE0": -1.07, "HISS": -1.15, "HSE06, relaxed": -0.73}, {"member": "cell 8, site 95", "note": "Its charges' forms lie 2.4 Å apart.", "r²SCAN": -0.34, "HSE06": -0.47, "DD-PBE0": -0.84, "HISS": -0.87, "HSE06, relaxed": -0.5}], "agreement": {"margin": 0.05, "all methods": {"on_each_member's_sign": {"agree": 7, "disagree": 1}, "on_each_pair's_order": {"agree": 22, "disagree": 1, "too_close_to_tell": 5}}, "HSE06 against r²SCAN": {"on_each_member's_sign": {"agree": 7, "disagree": 0, "too_close_to_tell": 1}, "on_each_pair's_order": {"agree": 23, "disagree": 0, "too_close_to_tell": 5}, "mean_difference": -0.135, "mean_absolute_difference_as_percent_of_the_mean_size": 35.3, "mean_absolute_difference_in_changes_between_members_as_percent_of_their_mean_size": 30.2}, "DD-PBE0 against r²SCAN": {"on_each_member's_sign": {"agree": 7, "disagree": 1}, "on_each_pair's_order": {"agree": 22, "disagree": 1, "too_close_to_tell": 5}, "mean_difference": -0.502, "mean_absolute_difference_as_percent_of_the_mean_size": 131.4, "mean_absolute_difference_in_changes_between_members_as_percent_of_their_mean_size": 32.9}, "HISS against r²SCAN": {"on_each_member's_sign": {"agree": 7, "disagree": 1}, "on_each_pair's_order": {"agree": 22, "disagree": 1, "too_close_to_tell": 5}, "mean_difference": -0.544, "mean_absolute_difference_as_percent_of_the_mean_size": 142.2, "mean_absolute_difference_in_changes_between_members_as_percent_of_their_mean_size": 53.6}, "HSE06, relaxed against r²SCAN": {"on_each_member's_sign": {"agree": 7, "disagree": 0, "too_close_to_tell": 1}, "on_each_pair's_order": {"agree": 22, "disagree": 0, "too_close_to_tell": 6}, "mean_difference": -0.171, "mean_absolute_difference_as_percent_of_the_mean_size": 44.8, "mean_absolute_difference_in_changes_between_members_as_percent_of_their_mean_size": 30.6}}}, {"quantity": "the level (0/−1) from the conduction edge, in eV", "methods_and_checks": ["Plane-wave PAW DFT in our DFT code, in periodic amorphous cells of about 72 metal atoms that a learned potential quenched and r²SCAN relaxed. r²SCAN found the structures, and the hybrids are single points there. DD-PBE0 has 1/ε∞ of exact exchange, and HISS is a double range-separated hybrid. Each site is an O that was chosen beside its cell's widest void. \"HSE06, relaxed\" is no single point, but has each structure converged again in HSE06. At each charge DFT relaxed starting structures about the site. Where a first round of those gave a form of the wanted sort, with an even number of electrons, a learned potential proposed more. The lowest form of that sort was taken, which needn't be the lowest in the cell. Where hops were searched, it then settled, step by step, into any lower minimum that it reaches with its charge kept, either over less than 0.2 eV or, if that minimum is no hop away, by a way no higher than its lowest hop. The film wasn't annealed about it. The two added O stay bonded: as a molecule at 0, a superoxide at −1 and a peroxide at −2. Unlike other even forms, the molecule was relaxed with spin, as a triplet, and has to keep at least 1.4 of its spin of 2 on its own atoms. Two separate added O may lie lower, and so may the charge −4, as two oxide ions. The first starts lay within about 3.5 Å of the chosen O, and were followed wherever they relaxed to. No dispersion correction was added, which would lower a molecule's energy in the film. Its turning and rattling are treated as harmonic vibrations, which is crude in a wide void. A formation energy has the Fermi level at the same method's conduction edge, counts O from ½O₂ at rest, and has Kumagai and Oba's correction for a charge's images. A level (q/q′) is the Fermi level at which those charges' lowest forms tie. Unless they say otherwise, levels are counted from the same method's conduction edge in the perfect cell, with its atoms at rest, so a positive one is in the band. The valence edge is that cell's highest filled level, and a level under it means that the holes would rather be in the band. Two charges' forms may lie at different places, and what is calculated from both then includes the energy of that move. A site that has no such form, as one that traps nothing, has no value. At 30 sites of ten such defects in three compositions, r²SCAN's search was repeated with up to twice the starts and other random shakes. Of their 55 forms, 51 kept their energy within 0.05 eV. The other four differed by 0.3 to 0.5 eV (20 to 35% of r²SCAN's mean gap), two each way, so a search can miss a lower form. In cells four times as large, relaxed again in r²SCAN at the lower cutoff and with no new search, 55 formation energies moved by 0.13 eV, and 39 levels by 0.12 (root mean squares; both about 9% of that gap). Those of charged added O, of two holes and of two trapped electrons moved by up to 0.5. At the same structures, 16 r²SCAN levels differed in VASP by 0.04 eV, and 47 formation energies by 0.08 (root mean squares; 3 and 6% of that gap). From each method's conduction edge, 27 two-electron levels of added O, and of N, F or Cl in an O's place, lay on average 0.60 eV higher in r²SCAN than in the RPA with G₀W₀'s edge, and 0.42 higher in HSE06 (20 and 14% of G₀W₀'s gap). DD-PBE0's and HISS's differed from the RPA's by 2 and 4% of it (root mean squares). No energy or level of this defect in an amorphous film was compared with a measurement, so those and their trends with composition are unchecked. We found no sound measured energy of a peroxide of In, Ga or Zn. In crystals, the enthalpies of making Li₂O₂, SrO₂ and BaO₂ from their metals' oxides and O₂ were compared with measured ones, at 298 K and with r²SCAN's harmonic modes. HSE06's were too high by 0.29 eV for each added O (a root mean square; 49% of their size), which misses our bar of 0.2 eV, DD-PBE0's by 49%, HISS's by 41% and r²SCAN's by 27%. HSE06's changes between metals were off by 17% of the measured changes, within our bar of 50%. HSE06's gap of amorphous InGaZnO₄ is 21% under measured ones, and DD-PBE0's and HISS's are 8 to 9% over."], "members": [{"member": "cell 1, site 86", "note": "One of its forms is shallow in r²SCAN.", "r²SCAN": -0.19, "HSE06": -0.41, "DD-PBE0": -0.78, "HISS": -0.84, "HSE06, relaxed": -0.44}, {"member": "cell 2, site 105", "note": "Its defect led to a lower form of the cell.", "r²SCAN": -0.52, "HSE06": -0.78, "DD-PBE0": -1.16, "HISS": -1.29, "HSE06, relaxed": -0.79}, {"member": "cell 3, site 142", "r²SCAN": -0.37, "HSE06": -0.64, "DD-PBE0": -1.03, "HISS": -1.21, "HSE06, relaxed": -0.7}, {"member": "cell 4, site 163", "r²SCAN": -0.61, "HSE06": -0.84, "DD-PBE0": -1.21, "HISS": -1.34, "HSE06, relaxed": -0.87}, {"member": "cell 5, site 138", "r²SCAN": -0.16, "HSE06": -0.18, "DD-PBE0": -0.54, "HISS": -0.51, "HSE06, relaxed": -0.21}, {"member": "cell 6, site 132", "note": "Its charges' forms lie 4.6 Å apart.", "r²SCAN": -0.8, "HSE06": -0.93, "DD-PBE0": -1.3, "HISS": -1.33, "HSE06, relaxed": -0.98}, {"member": "cell 7, site 144", "r²SCAN": -0.41, "HSE06": -0.58, "DD-PBE0": -0.94, "HISS": -0.97, "HSE06, relaxed": -0.61}, {"member": "cell 8, site 95", "note": "One of its forms is shallow in r²SCAN.", "r²SCAN": 0.09, "HSE06": -0.11, "DD-PBE0": -0.48, "HISS": -0.55, "HSE06, relaxed": -0.14}], "agreement": {"margin": 0.05, "all methods": {"on_each_member's_sign": {"agree": 7, "disagree": 1}, "on_each_pair's_order": {"agree": 22, "disagree": 0, "too_close_to_tell": 6}}, "HSE06 against r²SCAN": {"on_each_member's_sign": {"agree": 7, "disagree": 1}, "on_each_pair's_order": {"agree": 26, "disagree": 0, "too_close_to_tell": 2}, "mean_difference": -0.188, "mean_absolute_difference_as_percent_of_the_mean_size": 47.6, "mean_absolute_difference_in_changes_between_members_as_percent_of_their_mean_size": 27.3}, "DD-PBE0 against r²SCAN": {"on_each_member's_sign": {"agree": 7, "disagree": 1}, "on_each_pair's_order": {"agree": 25, "disagree": 0, "too_close_to_tell": 3}, "mean_difference": -0.559, "mean_absolute_difference_as_percent_of_the_mean_size": 141.9, "mean_absolute_difference_in_changes_between_members_as_percent_of_their_mean_size": 30.4}, "HISS against r²SCAN": {"on_each_member's_sign": {"agree": 7, "disagree": 1}, "on_each_pair's_order": {"agree": 22, "disagree": 0, "too_close_to_tell": 6}, "mean_difference": -0.634, "mean_absolute_difference_as_percent_of_the_mean_size": 161.0, "mean_absolute_difference_in_changes_between_members_as_percent_of_their_mean_size": 54.2}, "HSE06, relaxed against r²SCAN": {"on_each_member's_sign": {"agree": 7, "disagree": 1}, "on_each_pair's_order": {"agree": 26, "disagree": 0, "too_close_to_tell": 2}, "mean_difference": -0.221, "mean_absolute_difference_as_percent_of_the_mean_size": 56.2, "mean_absolute_difference_in_changes_between_members_as_percent_of_their_mean_size": 27.4}}}, {"quantity": "the level (−1/−2) from the conduction edge, in eV", "methods_and_checks": ["Plane-wave PAW DFT in our DFT code, in periodic amorphous cells of about 72 metal atoms that a learned potential quenched and r²SCAN relaxed. r²SCAN found the structures, and the hybrids are single points there. DD-PBE0 has 1/ε∞ of exact exchange, and HISS is a double range-separated hybrid. Each site is an O that was chosen beside its cell's widest void. \"HSE06, relaxed\" is no single point, but has each structure converged again in HSE06. At each charge DFT relaxed starting structures about the site. Where a first round of those gave a form of the wanted sort, with an even number of electrons, a learned potential proposed more. The lowest form of that sort was taken, which needn't be the lowest in the cell. Where hops were searched, it then settled, step by step, into any lower minimum that it reaches with its charge kept, either over less than 0.2 eV or, if that minimum is no hop away, by a way no higher than its lowest hop. The film wasn't annealed about it. The two added O stay bonded: as a molecule at 0, a superoxide at −1 and a peroxide at −2. Unlike other even forms, the molecule was relaxed with spin, as a triplet, and has to keep at least 1.4 of its spin of 2 on its own atoms. Two separate added O may lie lower, and so may the charge −4, as two oxide ions. The first starts lay within about 3.5 Å of the chosen O, and were followed wherever they relaxed to. No dispersion correction was added, which would lower a molecule's energy in the film. Its turning and rattling are treated as harmonic vibrations, which is crude in a wide void. A formation energy has the Fermi level at the same method's conduction edge, counts O from ½O₂ at rest, and has Kumagai and Oba's correction for a charge's images. A level (q/q′) is the Fermi level at which those charges' lowest forms tie. Unless they say otherwise, levels are counted from the same method's conduction edge in the perfect cell, with its atoms at rest, so a positive one is in the band. The valence edge is that cell's highest filled level, and a level under it means that the holes would rather be in the band. Two charges' forms may lie at different places, and what is calculated from both then includes the energy of that move. A site that has no such form, as one that traps nothing, has no value. At 30 sites of ten such defects in three compositions, r²SCAN's search was repeated with up to twice the starts and other random shakes. Of their 55 forms, 51 kept their energy within 0.05 eV. The other four differed by 0.3 to 0.5 eV (20 to 35% of r²SCAN's mean gap), two each way, so a search can miss a lower form. In cells four times as large, relaxed again in r²SCAN at the lower cutoff and with no new search, 55 formation energies moved by 0.13 eV, and 39 levels by 0.12 (root mean squares; both about 9% of that gap). Those of charged added O, of two holes and of two trapped electrons moved by up to 0.5. At the same structures, 16 r²SCAN levels differed in VASP by 0.04 eV, and 47 formation energies by 0.08 (root mean squares; 3 and 6% of that gap). From each method's conduction edge, 27 two-electron levels of added O, and of N, F or Cl in an O's place, lay on average 0.60 eV higher in r²SCAN than in the RPA with G₀W₀'s edge, and 0.42 higher in HSE06 (20 and 14% of G₀W₀'s gap). DD-PBE0's and HISS's differed from the RPA's by 2 and 4% of it (root mean squares). No energy or level of this defect in an amorphous film was compared with a measurement, so those and their trends with composition are unchecked. We found no sound measured energy of a peroxide of In, Ga or Zn. In crystals, the enthalpies of making Li₂O₂, SrO₂ and BaO₂ from their metals' oxides and O₂ were compared with measured ones, at 298 K and with r²SCAN's harmonic modes. HSE06's were too high by 0.29 eV for each added O (a root mean square; 49% of their size), which misses our bar of 0.2 eV, DD-PBE0's by 49%, HISS's by 41% and r²SCAN's by 27%. HSE06's changes between metals were off by 17% of the measured changes, within our bar of 50%. HSE06's gap of amorphous InGaZnO₄ is 21% under measured ones, and DD-PBE0's and HISS's are 8 to 9% over."], "members": [{"member": "cell 1, site 86", "note": "Its charges' forms lie 7.2 Å apart. One of its forms is shallow in r²SCAN.", "r²SCAN": -0.54, "HSE06": -0.34, "DD-PBE0": -0.68, "HISS": -0.52, "HSE06, relaxed": -0.41}, {"member": "cell 2, site 105", "note": "Its defect led to a lower form of the cell.", "r²SCAN": -0.35, "HSE06": -0.49, "DD-PBE0": -0.85, "HISS": -0.85, "HSE06, relaxed": -0.56}, {"member": "cell 3, site 142", "r²SCAN": -0.02, "HSE06": -0.18, "DD-PBE0": -0.55, "HISS": -0.55, "HSE06, relaxed": -0.23}, {"member": "cell 4, site 163", "r²SCAN": -0.17, "HSE06": -0.26, "DD-PBE0": -0.61, "HISS": -0.6, "HSE06, relaxed": -0.32}, {"member": "cell 5, site 138", "note": "One of its forms is shallow in r²SCAN.", "r²SCAN": 0.38, "HSE06": 0.28, "DD-PBE0": -0.08, "HISS": -0.07, "HSE06, relaxed": 0.25}, {"member": "cell 6, site 132", "note": "Its charges' forms lie 4.9 Å apart.", "r²SCAN": -0.53, "HSE06": -0.72, "DD-PBE0": -1.1, "HISS": -1.24, "HSE06, relaxed": -0.74}, {"member": "cell 7, site 144", "note": "Its charges' forms lie 2.6 Å apart.", "r²SCAN": -0.66, "HSE06": -0.82, "DD-PBE0": -1.21, "HISS": -1.33, "HSE06, relaxed": -0.85}, {"member": "cell 8, site 95", "note": "Its charges' forms lie 2.3 Å apart. One of its forms is shallow in r²SCAN.", "r²SCAN": -0.77, "HSE06": -0.83, "DD-PBE0": -1.2, "HISS": -1.19, "HSE06, relaxed": -0.86}], "agreement": {"margin": 0.05, "all methods": {"on_each_member's_sign": {"agree": 6, "disagree": 1, "too_close_to_tell": 1}, "on_each_pair's_order": {"agree": 21, "disagree": 3, "too_close_to_tell": 4}}, "HSE06 against r²SCAN": {"on_each_member's_sign": {"agree": 7, "disagree": 0, "too_close_to_tell": 1}, "on_each_pair's_order": {"agree": 25, "disagree": 1, "too_close_to_tell": 2}, "mean_difference": -0.0875, "mean_absolute_difference_as_percent_of_the_mean_size": 32.2, "mean_absolute_difference_in_changes_between_members_as_percent_of_their_mean_size": 27.8}, "DD-PBE0 against r²SCAN": {"on_each_member's_sign": {"agree": 6, "disagree": 1, "too_close_to_tell": 1}, "on_each_pair's_order": {"agree": 25, "disagree": 1, "too_close_to_tell": 2}, "mean_difference": -0.453, "mean_absolute_difference_as_percent_of_the_mean_size": 105.8, "mean_absolute_difference_in_changes_between_members_as_percent_of_their_mean_size": 31.3}, "HISS against r²SCAN": {"on_each_member's_sign": {"agree": 6, "disagree": 1, "too_close_to_tell": 1}, "on_each_pair's_order": {"agree": 21, "disagree": 3, "too_close_to_tell": 4}, "mean_difference": -0.461, "mean_absolute_difference_as_percent_of_the_mean_size": 109.1, "mean_absolute_difference_in_changes_between_members_as_percent_of_their_mean_size": 53.5}, "HSE06, relaxed against r²SCAN": {"on_each_member's_sign": {"agree": 7, "disagree": 0, "too_close_to_tell": 1}, "on_each_pair's_order": {"agree": 25, "disagree": 1, "too_close_to_tell": 2}, "mean_difference": -0.132, "mean_absolute_difference_as_percent_of_the_mean_size": 38.6, "mean_absolute_difference_in_changes_between_members_as_percent_of_their_mean_size": 26.0}}}, {"quantity": "the correlation energy U, which is the second electron's level less the first's, in eV", "methods_and_checks": ["Plane-wave PAW DFT in our DFT code, in periodic amorphous cells of about 72 metal atoms that a learned potential quenched and r²SCAN relaxed. r²SCAN found the structures, and the hybrids are single points there. DD-PBE0 has 1/ε∞ of exact exchange, and HISS is a double range-separated hybrid. Each site is an O that was chosen beside its cell's widest void. \"HSE06, relaxed\" is no single point, but has each structure converged again in HSE06. At each charge DFT relaxed starting structures about the site. Where a first round of those gave a form of the wanted sort, with an even number of electrons, a learned potential proposed more. The lowest form of that sort was taken, which needn't be the lowest in the cell. Where hops were searched, it then settled, step by step, into any lower minimum that it reaches with its charge kept, either over less than 0.2 eV or, if that minimum is no hop away, by a way no higher than its lowest hop. The film wasn't annealed about it. The two added O stay bonded: as a molecule at 0, a superoxide at −1 and a peroxide at −2. Unlike other even forms, the molecule was relaxed with spin, as a triplet, and has to keep at least 1.4 of its spin of 2 on its own atoms. Two separate added O may lie lower, and so may the charge −4, as two oxide ions. The first starts lay within about 3.5 Å of the chosen O, and were followed wherever they relaxed to. No dispersion correction was added, which would lower a molecule's energy in the film. Its turning and rattling are treated as harmonic vibrations, which is crude in a wide void. A formation energy has the Fermi level at the same method's conduction edge, counts O from ½O₂ at rest, and has Kumagai and Oba's correction for a charge's images. A level (q/q′) is the Fermi level at which those charges' lowest forms tie. Unless they say otherwise, levels are counted from the same method's conduction edge in the perfect cell, with its atoms at rest, so a positive one is in the band. The valence edge is that cell's highest filled level, and a level under it means that the holes would rather be in the band. Two charges' forms may lie at different places, and what is calculated from both then includes the energy of that move. A site that has no such form, as one that traps nothing, has no value. At 30 sites of ten such defects in three compositions, r²SCAN's search was repeated with up to twice the starts and other random shakes. Of their 55 forms, 51 kept their energy within 0.05 eV. The other four differed by 0.3 to 0.5 eV (20 to 35% of r²SCAN's mean gap), two each way, so a search can miss a lower form. In cells four times as large, relaxed again in r²SCAN at the lower cutoff and with no new search, 55 formation energies moved by 0.13 eV, and 39 levels by 0.12 (root mean squares; both about 9% of that gap). Those of charged added O, of two holes and of two trapped electrons moved by up to 0.5. At the same structures, 16 r²SCAN levels differed in VASP by 0.04 eV, and 47 formation energies by 0.08 (root mean squares; 3 and 6% of that gap). From each method's conduction edge, 27 two-electron levels of added O, and of N, F or Cl in an O's place, lay on average 0.60 eV higher in r²SCAN than in the RPA with G₀W₀'s edge, and 0.42 higher in HSE06 (20 and 14% of G₀W₀'s gap). DD-PBE0's and HISS's differed from the RPA's by 2 and 4% of it (root mean squares). No energy or level of this defect in an amorphous film was compared with a measurement, so those and their trends with composition are unchecked. We found no sound measured energy of a peroxide of In, Ga or Zn. In crystals, the enthalpies of making Li₂O₂, SrO₂ and BaO₂ from their metals' oxides and O₂ were compared with measured ones, at 298 K and with r²SCAN's harmonic modes. HSE06's were too high by 0.29 eV for each added O (a root mean square; 49% of their size), which misses our bar of 0.2 eV, DD-PBE0's by 49%, HISS's by 41% and r²SCAN's by 27%. HSE06's changes between metals were off by 17% of the measured changes, within our bar of 50%. HSE06's gap of amorphous InGaZnO₄ is 21% under measured ones, and DD-PBE0's and HISS's are 8 to 9% over."], "members": [{"member": "cell 1, site 86", "note": "Its charges' forms lie up to 7.2 Å apart. One of its forms is shallow in r²SCAN.", "r²SCAN": -0.34, "HSE06": 0.07, "DD-PBE0": 0.1, "HISS": 0.32, "HSE06, relaxed": 0.03}, {"member": "cell 2, site 105", "note": "Its defect led to a lower form of the cell.", "r²SCAN": 0.17, "HSE06": 0.29, "DD-PBE0": 0.31, "HISS": 0.44, "HSE06, relaxed": 0.23}, {"member": "cell 3, site 142", "r²SCAN": 0.35, "HSE06": 0.46, "DD-PBE0": 0.48, "HISS": 0.66, "HSE06, relaxed": 0.47}, {"member": "cell 4, site 163", "r²SCAN": 0.44, "HSE06": 0.58, "DD-PBE0": 0.61, "HISS": 0.74, "HSE06, relaxed": 0.55}, {"member": "cell 5, site 138", "note": "One of its forms is shallow in r²SCAN.", "r²SCAN": 0.53, "HSE06": 0.45, "DD-PBE0": 0.46, "HISS": 0.44, "HSE06, relaxed": 0.46}, {"member": "cell 6, site 132", "note": "Its charges' forms lie up to 4.9 Å apart.", "r²SCAN": 0.27, "HSE06": 0.21, "DD-PBE0": 0.2, "HISS": 0.09, "HSE06, relaxed": 0.24}, {"member": "cell 7, site 144", "note": "Its charges' forms lie up to 2.8 Å apart.", "r²SCAN": -0.25, "HSE06": -0.25, "DD-PBE0": -0.26, "HISS": -0.36, "HSE06, relaxed": -0.24}, {"member": "cell 8, site 95", "note": "Its charges' forms lie up to 2.4 Å apart. One of its forms is shallow in r²SCAN.", "r²SCAN": -0.86, "HSE06": -0.72, "DD-PBE0": -0.72, "HISS": -0.64, "HSE06, relaxed": -0.72}], "agreement": {"margin": 0.05, "all methods": {"on_each_member's_sign": {"agree": 7, "disagree": 1}, "on_each_pair's_order": {"agree": 22, "disagree": 5, "too_close_to_tell": 1}}, "HSE06 against r²SCAN": {"on_each_member's_sign": {"agree": 7, "disagree": 1}, "on_each_pair's_order": {"agree": 24, "disagree": 3, "too_close_to_tell": 1}, "mean_difference": 0.0975, "mean_absolute_difference_as_percent_of_the_mean_size": 33.0, "mean_absolute_difference_in_changes_between_members_as_percent_of_their_mean_size": 31.3}, "DD-PBE0 against r²SCAN": {"on_each_member's_sign": {"agree": 7, "disagree": 1}, "on_each_pair's_order": {"agree": 24, "disagree": 3, "too_close_to_tell": 1}, "mean_difference": 0.109, "mean_absolute_difference_as_percent_of_the_mean_size": 36.4, "mean_absolute_difference_in_changes_between_members_as_percent_of_their_mean_size": 33.7}, "HISS against r²SCAN": {"on_each_member's_sign": {"agree": 7, "disagree": 1}, "on_each_pair's_order": {"agree": 22, "disagree": 5, "too_close_to_tell": 1}, "mean_difference": 0.173, "mean_absolute_difference_as_percent_of_the_mean_size": 66.7, "mean_absolute_difference_in_changes_between_members_as_percent_of_their_mean_size": 59.2}, "HSE06, relaxed against r²SCAN": {"on_each_member's_sign": {"agree": 7, "disagree": 0, "too_close_to_tell": 1}, "on_each_pair's_order": {"agree": 24, "disagree": 2, "too_close_to_tell": 2}, "mean_difference": 0.0887, "mean_absolute_difference_as_percent_of_the_mean_size": 28.3, "mean_absolute_difference_in_changes_between_members_as_percent_of_their_mean_size": 27.8}}}, {"quantity": "the formation energy at charge 0, in eV", "methods_and_checks": ["Plane-wave PAW DFT in our DFT code, in periodic amorphous cells of about 72 metal atoms that a learned potential quenched and r²SCAN relaxed. r²SCAN found the structures, and the hybrids are single points there. DD-PBE0 has 1/ε∞ of exact exchange, and HISS is a double range-separated hybrid. Each site is an O that was chosen beside its cell's widest void. \"HSE06, relaxed\" is no single point, but has each structure converged again in HSE06. At each charge DFT relaxed starting structures about the site. Where a first round of those gave a form of the wanted sort, with an even number of electrons, a learned potential proposed more. The lowest form of that sort was taken, which needn't be the lowest in the cell. Where hops were searched, it then settled, step by step, into any lower minimum that it reaches with its charge kept, either over less than 0.2 eV or, if that minimum is no hop away, by a way no higher than its lowest hop. The film wasn't annealed about it. The two added O stay bonded: as a molecule at 0, a superoxide at −1 and a peroxide at −2. Unlike other even forms, the molecule was relaxed with spin, as a triplet, and has to keep at least 1.4 of its spin of 2 on its own atoms. Two separate added O may lie lower, and so may the charge −4, as two oxide ions. The first starts lay within about 3.5 Å of the chosen O, and were followed wherever they relaxed to. No dispersion correction was added, which would lower a molecule's energy in the film. Its turning and rattling are treated as harmonic vibrations, which is crude in a wide void. A formation energy has the Fermi level at the same method's conduction edge, counts O from ½O₂ at rest, and has Kumagai and Oba's correction for a charge's images. A level (q/q′) is the Fermi level at which those charges' lowest forms tie. Unless they say otherwise, levels are counted from the same method's conduction edge in the perfect cell, with its atoms at rest, so a positive one is in the band. The valence edge is that cell's highest filled level, and a level under it means that the holes would rather be in the band. Two charges' forms may lie at different places, and what is calculated from both then includes the energy of that move. A site that has no such form, as one that traps nothing, has no value. At 30 sites of ten such defects in three compositions, r²SCAN's search was repeated with up to twice the starts and other random shakes. Of their 55 forms, 51 kept their energy within 0.05 eV. The other four differed by 0.3 to 0.5 eV (20 to 35% of r²SCAN's mean gap), two each way, so a search can miss a lower form. In cells four times as large, relaxed again in r²SCAN at the lower cutoff and with no new search, 55 formation energies moved by 0.13 eV, and 39 levels by 0.12 (root mean squares; both about 9% of that gap). Those of charged added O, of two holes and of two trapped electrons moved by up to 0.5. At the same structures, 16 r²SCAN levels differed in VASP by 0.04 eV, and 47 formation energies by 0.08 (root mean squares; 3 and 6% of that gap). From each method's conduction edge, 27 two-electron levels of added O, and of N, F or Cl in an O's place, lay on average 0.60 eV higher in r²SCAN than in the RPA with G₀W₀'s edge, and 0.42 higher in HSE06 (20 and 14% of G₀W₀'s gap). DD-PBE0's and HISS's differed from the RPA's by 2 and 4% of it (root mean squares). No energy or level of this defect in an amorphous film was compared with a measurement, so those and their trends with composition are unchecked. We found no sound measured energy of a peroxide of In, Ga or Zn. In crystals, the enthalpies of making Li₂O₂, SrO₂ and BaO₂ from their metals' oxides and O₂ were compared with measured ones, at 298 K and with r²SCAN's harmonic modes. HSE06's were too high by 0.29 eV for each added O (a root mean square; 49% of their size), which misses our bar of 0.2 eV, DD-PBE0's by 49%, HISS's by 41% and r²SCAN's by 27%. HSE06's changes between metals were off by 17% of the measured changes, within our bar of 50%. HSE06's gap of amorphous InGaZnO₄ is 21% under measured ones, and DD-PBE0's and HISS's are 8 to 9% over."], "members": [{"member": "cell 1, site 86", "r²SCAN": 0.79, "HSE06": 1.28, "DD-PBE0": 1.27, "HISS": 1.25, "HSE06, relaxed": 1.26}, {"member": "cell 2, site 105", "note": "Its defect led to a lower form of the cell.", "r²SCAN": 0.51, "HSE06": 1.1, "DD-PBE0": 1.09, "HISS": 1.05, "HSE06, relaxed": 1.05}, {"member": "cell 3, site 142", "r²SCAN": 0.8, "HSE06": 1.28, "DD-PBE0": 1.26, "HISS": 1.21, "HSE06, relaxed": 1.28}, {"member": "cell 4, site 163", "r²SCAN": 0.8, "HSE06": 1.18, "DD-PBE0": 1.15, "HISS": 0.96, "HSE06, relaxed": 1.17}, {"member": "cell 5, site 138", "r²SCAN": -0.17, "HSE06": 0.11, "DD-PBE0": 0.11, "HISS": 0.08, "HSE06, relaxed": 0.11}, {"member": "cell 6, site 132", "r²SCAN": 1.29, "HSE06": 1.75, "DD-PBE0": 1.72, "HISS": 1.58, "HSE06, relaxed": 1.73}, {"member": "cell 7, site 144", "r²SCAN": 0.8, "HSE06": 1.3, "DD-PBE0": 1.28, "HISS": 1.25, "HSE06, relaxed": 1.28}, {"member": "cell 8, site 95", "r²SCAN": 0.11, "HSE06": 0.47, "DD-PBE0": 0.45, "HISS": 0.38, "HSE06, relaxed": 0.45}], "agreement": {"margin": 0.05, "all methods": {"on_each_member's_sign": {"agree": 7, "disagree": 1}, "on_each_pair's_order": {"agree": 21, "disagree": 1, "too_close_to_tell": 6}}, "HSE06 against r²SCAN": {"on_each_member's_sign": {"agree": 7, "disagree": 1}, "on_each_pair's_order": {"agree": 22, "disagree": 0, "too_close_to_tell": 6}, "mean_difference": 0.443, "mean_absolute_difference_as_percent_of_the_mean_size": 67.2, "mean_absolute_difference_in_changes_between_members_as_percent_of_their_mean_size": 22.1}, "DD-PBE0 against r²SCAN": {"on_each_member's_sign": {"agree": 7, "disagree": 1}, "on_each_pair's_order": {"agree": 22, "disagree": 0, "too_close_to_tell": 6}, "mean_difference": 0.425, "mean_absolute_difference_as_percent_of_the_mean_size": 64.5, "mean_absolute_difference_in_changes_between_members_as_percent_of_their_mean_size": 22.1}, "HISS against r²SCAN": {"on_each_member's_sign": {"agree": 7, "disagree": 1}, "on_each_pair's_order": {"agree": 21, "disagree": 1, "too_close_to_tell": 6}, "mean_difference": 0.354, "mean_absolute_difference_as_percent_of_the_mean_size": 53.7, "mean_absolute_difference_in_changes_between_members_as_percent_of_their_mean_size": 30.0}, "HSE06, relaxed against r²SCAN": {"on_each_member's_sign": {"agree": 7, "disagree": 1}, "on_each_pair's_order": {"agree": 22, "disagree": 0, "too_close_to_tell": 6}, "mean_difference": 0.425, "mean_absolute_difference_as_percent_of_the_mean_size": 64.5, "mean_absolute_difference_in_changes_between_members_as_percent_of_their_mean_size": 19.8}}}, {"quantity": "the formation energy at charge −1, in eV", "methods_and_checks": ["Plane-wave PAW DFT in our DFT code, in periodic amorphous cells of about 72 metal atoms that a learned potential quenched and r²SCAN relaxed. r²SCAN found the structures, and the hybrids are single points there. DD-PBE0 has 1/ε∞ of exact exchange, and HISS is a double range-separated hybrid. Each site is an O that was chosen beside its cell's widest void. \"HSE06, relaxed\" is no single point, but has each structure converged again in HSE06. At each charge DFT relaxed starting structures about the site. Where a first round of those gave a form of the wanted sort, with an even number of electrons, a learned potential proposed more. The lowest form of that sort was taken, which needn't be the lowest in the cell. Where hops were searched, it then settled, step by step, into any lower minimum that it reaches with its charge kept, either over less than 0.2 eV or, if that minimum is no hop away, by a way no higher than its lowest hop. The film wasn't annealed about it. The two added O stay bonded: as a molecule at 0, a superoxide at −1 and a peroxide at −2. Unlike other even forms, the molecule was relaxed with spin, as a triplet, and has to keep at least 1.4 of its spin of 2 on its own atoms. Two separate added O may lie lower, and so may the charge −4, as two oxide ions. The first starts lay within about 3.5 Å of the chosen O, and were followed wherever they relaxed to. No dispersion correction was added, which would lower a molecule's energy in the film. Its turning and rattling are treated as harmonic vibrations, which is crude in a wide void. A formation energy has the Fermi level at the same method's conduction edge, counts O from ½O₂ at rest, and has Kumagai and Oba's correction for a charge's images. A level (q/q′) is the Fermi level at which those charges' lowest forms tie. Unless they say otherwise, levels are counted from the same method's conduction edge in the perfect cell, with its atoms at rest, so a positive one is in the band. The valence edge is that cell's highest filled level, and a level under it means that the holes would rather be in the band. Two charges' forms may lie at different places, and what is calculated from both then includes the energy of that move. A site that has no such form, as one that traps nothing, has no value. At 30 sites of ten such defects in three compositions, r²SCAN's search was repeated with up to twice the starts and other random shakes. Of their 55 forms, 51 kept their energy within 0.05 eV. The other four differed by 0.3 to 0.5 eV (20 to 35% of r²SCAN's mean gap), two each way, so a search can miss a lower form. In cells four times as large, relaxed again in r²SCAN at the lower cutoff and with no new search, 55 formation energies moved by 0.13 eV, and 39 levels by 0.12 (root mean squares; both about 9% of that gap). Those of charged added O, of two holes and of two trapped electrons moved by up to 0.5. At the same structures, 16 r²SCAN levels differed in VASP by 0.04 eV, and 47 formation energies by 0.08 (root mean squares; 3 and 6% of that gap). From each method's conduction edge, 27 two-electron levels of added O, and of N, F or Cl in an O's place, lay on average 0.60 eV higher in r²SCAN than in the RPA with G₀W₀'s edge, and 0.42 higher in HSE06 (20 and 14% of G₀W₀'s gap). DD-PBE0's and HISS's differed from the RPA's by 2 and 4% of it (root mean squares). No energy or level of this defect in an amorphous film was compared with a measurement, so those and their trends with composition are unchecked. We found no sound measured energy of a peroxide of In, Ga or Zn. In crystals, the enthalpies of making Li₂O₂, SrO₂ and BaO₂ from their metals' oxides and O₂ were compared with measured ones, at 298 K and with r²SCAN's harmonic modes. HSE06's were too high by 0.29 eV for each added O (a root mean square; 49% of their size), which misses our bar of 0.2 eV, DD-PBE0's by 49%, HISS's by 41% and r²SCAN's by 27%. HSE06's changes between metals were off by 17% of the measured changes, within our bar of 50%. HSE06's gap of amorphous InGaZnO₄ is 21% under measured ones, and DD-PBE0's and HISS's are 8 to 9% over."], "members": [{"member": "cell 1, site 86", "note": "One of its forms is shallow in r²SCAN.", "r²SCAN": 0.59, "HSE06": 0.87, "DD-PBE0": 0.49, "HISS": 0.4, "HSE06, relaxed": 0.83}, {"member": "cell 2, site 105", "note": "Its defect led to a lower form of the cell.", "r²SCAN": -0.01, "HSE06": 0.32, "DD-PBE0": -0.08, "HISS": -0.25, "HSE06, relaxed": 0.26}, {"member": "cell 3, site 142", "r²SCAN": 0.43, "HSE06": 0.63, "DD-PBE0": 0.23, "HISS": 0.0, "HSE06, relaxed": 0.58}, {"member": "cell 4, site 163", "r²SCAN": 0.19, "HSE06": 0.34, "DD-PBE0": -0.07, "HISS": -0.38, "HSE06, relaxed": 0.3}, {"member": "cell 5, site 138", "r²SCAN": -0.32, "HSE06": -0.06, "DD-PBE0": -0.43, "HISS": -0.43, "HSE06, relaxed": -0.1}, {"member": "cell 6, site 132", "r²SCAN": 0.49, "HSE06": 0.82, "DD-PBE0": 0.42, "HISS": 0.25, "HSE06, relaxed": 0.76}, {"member": "cell 7, site 144", "r²SCAN": 0.39, "HSE06": 0.72, "DD-PBE0": 0.34, "HISS": 0.28, "HSE06, relaxed": 0.67}, {"member": "cell 8, site 95", "note": "One of its forms is shallow in r²SCAN.", "r²SCAN": 0.19, "HSE06": 0.36, "DD-PBE0": -0.03, "HISS": -0.17, "HSE06, relaxed": 0.31}], "agreement": {"margin": 0.05, "all methods": {"on_each_member's_sign": {"agree": 4, "disagree": 3, "too_close_to_tell": 1}, "on_each_pair's_order": {"agree": 21, "disagree": 1, "too_close_to_tell": 6}}, "HSE06 against r²SCAN": {"on_each_member's_sign": {"agree": 7, "disagree": 0, "too_close_to_tell": 1}, "on_each_pair's_order": {"agree": 23, "disagree": 0, "too_close_to_tell": 5}, "mean_difference": 0.256, "mean_absolute_difference_as_percent_of_the_mean_size": 78.5, "mean_absolute_difference_in_changes_between_members_as_percent_of_their_mean_size": 25.2}, "DD-PBE0 against r²SCAN": {"on_each_member's_sign": {"agree": 5, "disagree": 1, "too_close_to_tell": 2}, "on_each_pair's_order": {"agree": 24, "disagree": 0, "too_close_to_tell": 4}, "mean_difference": -0.135, "mean_absolute_difference_as_percent_of_the_mean_size": 41.4, "mean_absolute_difference_in_changes_between_members_as_percent_of_their_mean_size": 26.8}, "HISS against r²SCAN": {"on_each_member's_sign": {"agree": 4, "disagree": 2, "too_close_to_tell": 2}, "on_each_pair's_order": {"agree": 23, "disagree": 1, "too_close_to_tell": 4}, "mean_difference": -0.281, "mean_absolute_difference_as_percent_of_the_mean_size": 86.2, "mean_absolute_difference_in_changes_between_members_as_percent_of_their_mean_size": 54.4}, "HSE06, relaxed against r²SCAN": {"on_each_member's_sign": {"agree": 7, "disagree": 0, "too_close_to_tell": 1}, "on_each_pair's_order": {"agree": 24, "disagree": 0, "too_close_to_tell": 4}, "mean_difference": 0.207, "mean_absolute_difference_as_percent_of_the_mean_size": 63.6, "mean_absolute_difference_in_changes_between_members_as_percent_of_their_mean_size": 23.7}}}, {"quantity": "the formation energy at charge −2, in eV", "methods_and_checks": ["Plane-wave PAW DFT in our DFT code, in periodic amorphous cells of about 72 metal atoms that a learned potential quenched and r²SCAN relaxed. r²SCAN found the structures, and the hybrids are single points there. DD-PBE0 has 1/ε∞ of exact exchange, and HISS is a double range-separated hybrid. Each site is an O that was chosen beside its cell's widest void. \"HSE06, relaxed\" is no single point, but has each structure converged again in HSE06. At each charge DFT relaxed starting structures about the site. Where a first round of those gave a form of the wanted sort, with an even number of electrons, a learned potential proposed more. The lowest form of that sort was taken, which needn't be the lowest in the cell. Where hops were searched, it then settled, step by step, into any lower minimum that it reaches with its charge kept, either over less than 0.2 eV or, if that minimum is no hop away, by a way no higher than its lowest hop. The film wasn't annealed about it. The two added O stay bonded: as a molecule at 0, a superoxide at −1 and a peroxide at −2. Unlike other even forms, the molecule was relaxed with spin, as a triplet, and has to keep at least 1.4 of its spin of 2 on its own atoms. Two separate added O may lie lower, and so may the charge −4, as two oxide ions. The first starts lay within about 3.5 Å of the chosen O, and were followed wherever they relaxed to. No dispersion correction was added, which would lower a molecule's energy in the film. Its turning and rattling are treated as harmonic vibrations, which is crude in a wide void. A formation energy has the Fermi level at the same method's conduction edge, counts O from ½O₂ at rest, and has Kumagai and Oba's correction for a charge's images. A level (q/q′) is the Fermi level at which those charges' lowest forms tie. Unless they say otherwise, levels are counted from the same method's conduction edge in the perfect cell, with its atoms at rest, so a positive one is in the band. The valence edge is that cell's highest filled level, and a level under it means that the holes would rather be in the band. Two charges' forms may lie at different places, and what is calculated from both then includes the energy of that move. A site that has no such form, as one that traps nothing, has no value. At 30 sites of ten such defects in three compositions, r²SCAN's search was repeated with up to twice the starts and other random shakes. Of their 55 forms, 51 kept their energy within 0.05 eV. The other four differed by 0.3 to 0.5 eV (20 to 35% of r²SCAN's mean gap), two each way, so a search can miss a lower form. In cells four times as large, relaxed again in r²SCAN at the lower cutoff and with no new search, 55 formation energies moved by 0.13 eV, and 39 levels by 0.12 (root mean squares; both about 9% of that gap). Those of charged added O, of two holes and of two trapped electrons moved by up to 0.5. At the same structures, 16 r²SCAN levels differed in VASP by 0.04 eV, and 47 formation energies by 0.08 (root mean squares; 3 and 6% of that gap). From each method's conduction edge, 27 two-electron levels of added O, and of N, F or Cl in an O's place, lay on average 0.60 eV higher in r²SCAN than in the RPA with G₀W₀'s edge, and 0.42 higher in HSE06 (20 and 14% of G₀W₀'s gap). DD-PBE0's and HISS's differed from the RPA's by 2 and 4% of it (root mean squares). No energy or level of this defect in an amorphous film was compared with a measurement, so those and their trends with composition are unchecked. We found no sound measured energy of a peroxide of In, Ga or Zn. In crystals, the enthalpies of making Li₂O₂, SrO₂ and BaO₂ from their metals' oxides and O₂ were compared with measured ones, at 298 K and with r²SCAN's harmonic modes. HSE06's were too high by 0.29 eV for each added O (a root mean square; 49% of their size), which misses our bar of 0.2 eV, DD-PBE0's by 49%, HISS's by 41% and r²SCAN's by 27%. HSE06's changes between metals were off by 17% of the measured changes, within our bar of 50%. HSE06's gap of amorphous InGaZnO₄ is 21% under measured ones, and DD-PBE0's and HISS's are 8 to 9% over."], "members": [{"member": "cell 1, site 86", "r²SCAN": 0.05, "HSE06": 0.53, "DD-PBE0": -0.19, "HISS": -0.11, "HSE06, relaxed": 0.42}, {"member": "cell 2, site 105", "note": "Its defect led to a lower form of the cell.", "r²SCAN": -0.36, "HSE06": -0.18, "DD-PBE0": -0.93, "HISS": -1.1, "HSE06, relaxed": -0.29}, {"member": "cell 3, site 142", "r²SCAN": 0.41, "HSE06": 0.45, "DD-PBE0": -0.32, "HISS": -0.54, "HSE06, relaxed": 0.35}, {"member": "cell 4, site 163", "r²SCAN": 0.02, "HSE06": 0.08, "DD-PBE0": -0.68, "HISS": -0.97, "HSE06, relaxed": -0.02}, {"member": "cell 5, site 138", "note": "One of its forms is shallow in r²SCAN.", "r²SCAN": 0.06, "HSE06": 0.22, "DD-PBE0": -0.51, "HISS": -0.51, "HSE06, relaxed": 0.15}, {"member": "cell 6, site 132", "r²SCAN": -0.04, "HSE06": 0.09, "DD-PBE0": -0.68, "HISS": -0.98, "HSE06, relaxed": 0.02}, {"member": "cell 7, site 144", "r²SCAN": -0.27, "HSE06": -0.1, "DD-PBE0": -0.87, "HISS": -1.05, "HSE06, relaxed": -0.18}, {"member": "cell 8, site 95", "r²SCAN": -0.58, "HSE06": -0.48, "DD-PBE0": -1.22, "HISS": -1.36, "HSE06, relaxed": -0.55}], "agreement": {"margin": 0.05, "all methods": {"on_each_member's_sign": {"agree": 3, "disagree": 5}, "on_each_pair's_order": {"agree": 21, "disagree": 1, "too_close_to_tell": 6}}, "HSE06 against r²SCAN": {"on_each_member's_sign": {"agree": 5, "disagree": 0, "too_close_to_tell": 3}, "on_each_pair's_order": {"agree": 23, "disagree": 1, "too_close_to_tell": 4}, "mean_difference": 0.165, "mean_absolute_difference_as_percent_of_the_mean_size": 73.7, "mean_absolute_difference_in_changes_between_members_as_percent_of_their_mean_size": 39.0}, "DD-PBE0 against r²SCAN": {"on_each_member's_sign": {"agree": 3, "disagree": 2, "too_close_to_tell": 3}, "on_each_pair's_order": {"agree": 23, "disagree": 1, "too_close_to_tell": 4}, "mean_difference": -0.586, "mean_absolute_difference_as_percent_of_the_mean_size": 262.0, "mean_absolute_difference_in_changes_between_members_as_percent_of_their_mean_size": 43.1}, "HISS against r²SCAN": {"on_each_member's_sign": {"agree": 3, "disagree": 2, "too_close_to_tell": 3}, "on_each_pair's_order": {"agree": 21, "disagree": 1, "too_close_to_tell": 6}, "mean_difference": -0.739, "mean_absolute_difference_as_percent_of_the_mean_size": 330.2, "mean_absolute_difference_in_changes_between_members_as_percent_of_their_mean_size": 82.7}, "HSE06, relaxed against r²SCAN": {"on_each_member's_sign": {"agree": 5, "disagree": 0, "too_close_to_tell": 3}, "on_each_pair's_order": {"agree": 23, "disagree": 1, "too_close_to_tell": 4}, "mean_difference": 0.0762, "mean_absolute_difference_as_percent_of_the_mean_size": 45.3, "mean_absolute_difference_in_changes_between_members_as_percent_of_their_mean_size": 38.3}}}]}